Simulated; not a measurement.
{"formula": "LaCuSn", "space_group": "P6_3/mmc", "property": "optical response and colour of a metal", "method": {"name": "r²SCAN", "program": "dft", "known_error": "In our tests on 21 metals, its reflectance near 633 nm missed the measured one by 4 percentage points in the median, but by 19 to 28 in copper, TiN and AuAl₂, and in an earlier test by 38 in VN."}, "notes": ["The spectrum is that of independent particles, without local fields or spin–orbit coupling. The free electrons' damping isn't calculated, but taken as 0.1 eV. The transitions between bands are smeared by 0.1 eV, and their lifetimes, which would smooth peaks and dips, are left out.", "A reflectance is a flat surface's at normal incidence, and the colour is that of its mirror reflection in daylight. They and ε are means over polarisations. The film is free-standing and has that mean ε, and the sunlight is AM1.5G. The sphere is far smaller than the wavelength, and a value for a range is a mean over photon energy.", "r²SCAN puts the filled d bands of Cu too high, so any transitions from them begin too low, in a true metal by some tenths of an eV. r²SCAN misplaces the f levels of La, so the transitions from or to them are unreliable.", "The lowest plasmon is taken as the first energy at which ε₁ rises through zero with an ε₂ under 2, or under 5 if that zero is sharp. The strongest peak of energy loss can lie far higher. Over 8 eV ε₁ often grazes zero, so the plasmon can be many eV wide, and another zero could have counted. Its energy hasn't been tested against measurement."], "caution": "The crystal's structure or ground state is in some doubt; see the notes after the results.", "structure": {"cell": {"a": 4.559, "c": 8.391}, "sites": [["La", "2a", 0, 0, 0], ["Cu", "2c", "1/3", "2/3", 0.25], ["Sn", "2d", "1/3", "2/3", 0.75]], "relaxed_in": "r²SCAN", "starting_structure": "a calculated one from the Materials Project"}, "values": {"unscreened_plasma_energy_of_free_electrons_eV": 2.01, "least_unscreened_plasma_energy_over_polarisations_eV": 1.24, "polarisation_of_plasmon_and_onset": "across c", "lowest_plasmon_eV": 12.57, "interband_onset_eV": null, "reflectance_percent": {"450 nm": 39, "550 nm": 40, "633 nm": 45, "650 nm": 46}, "permittivity_at_633_nm": {"ε1": 1.4, "ε2": 13}, "interband_ε2": {"0.5 eV": 5.6, "0.75 eV": 13, "1 eV": 44, "1.25 eV": 31, "1.5 eV": 25, "2 eV": 13, "3 eV": 12, "5 eV": 11}, "colour_CIELAB": {"L*": 70, "a*": 2, "b*": 2, "C*": 3}, "sunlight_absorbed_by_an_opaque_piece_percent": 50, "daylight_through_a_10_nm_film_percent": 36, "width_of_hyperbolic_range_eV": 0.0, "absorption_of_a_small_sphere_in_water_um2_per_um3": {"400 to 700 nm": 17, "700 to 1350 nm": 5.4}, "mean_interband_ε2_from_800_to_2500_nm": 26}, "ground_state": {"method": "r²SCAN", "program": "dft", "energy_above_hull_meV_per_atom": 0, "magnetic_order": "none"}, "notes_on_the_results": {"notes": ["The free electrons' plasma energy is 2.01 eV (2.3 across c and 1.2 along c). The plasmon is given for light polarised across c, where the crystal conducts best. That polarisation's ε₁ first rises through zero at 0.43 eV, but with an ε₂ of 11 that is too damped to count as a plasmon. The lowest zero that is sharp, or has little loss, is the plasmon at 12.57 eV.", "Up to 8 eV, the mean ε₂ of the transitions between bands has local peaks of 44 at 1.1 eV and 11 at 5.0 eV. For light polarised across c, the ε₂ of the transitions between bands is already over 1 at 0.3 eV, the lowest energy that is looked at, so no onset is given. A clear window, in which it stays under 1 just above the plasmon, is looked for only where the plasmon lies under 5 eV.", "The absorption of a small sphere of it in water has no strong, clear peak between 0.5 and 5 eV, but rises to 51 μm² per μm³ by 5 eV. The sphere's plasmon needs ε₁ near −3.5 and a small ε₂.", "From 4.37 eV to 4.94 eV, ε₁ is negative for one polarisation and positive for another, and that is the widest of several such stretches. But to count as hyperbolic it has to be larger in size than ε₂ in both, and no such range is 0.05 eV wide. Within that stretch it comes nearest at 4.76 eV, where ε is 2.0 + 10i across c and −2.2 + 8.3i along c.", "The remaining notes are on the crystal's structure and ground state.", "Learned potentials relaxed some other structures of this formula and put them higher, and DFT didn't calculate them, so one may still be lower."]}, "run_times": {"this_property": ["r²SCAN single point with independent-particle optics (6 atoms, 600 k-points, 67 empty bands): 15 min on 4 vCPUs (AMD EPYC)."]}}